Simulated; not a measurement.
{"formula": "C10H10N8O6S", "space_group": "C2/c", "property": "effective masses", "method": {"name": "r²SCAN+rVV10 without spin–orbit coupling or phonons, as the bare bands' conductivity masses, averaged over each edge's carriers at 300 K", "program": "The DFT code and BoltzTraP2 26.3.1"}, "notes": ["A carrier's mass is the harmonic mean over directions.", "The distance to the next band is the least at one k-point, among the states within 0.1 eV of the edge.", "A density-of-states mass gives the effective density of states at 300 K, and can lie under the conductivity mass where a band isn't parabolic.", "Values are capped at 50 mₑ. A heavier mass is only rough, and the interpolation's noise can make it far too light.", "Coordinates of k are in the reciprocal axes of the conventional cell.", "The remaining notes are on the crystal's structure and ground state.", "In a crystal of molecules, the gap in r²SCAN+rVV10 was typically 35 to 45% narrower than by G₀W₀ in our tests."], "structure": {"cell": {"a": 11.933, "b": 9.962, "c": 11.058, "beta": 102.8}, "sites": [["C", "8f", 0.132, 0.1063, 0.352], ["C", "8f", 0.1347, 0.3213, 0.3051], ["C", "8f", 0.1386, 0.4199, 0.1179], ["C", "8f", 0.1451, 0.192, 0.2565], ["C", "8f", 0.1568, 0.1753, 0.1309], ["H", "8f", 0.1007, 0.1573, 0.5288], ["H", "8f", 0.1221, 0.4683, 0.7699], ["H", "8f", 0.1271, -0.0013, 0.3581], ["H", "8f", 0.1322, 0.5082, 0.0586], ["H", "8f", 0.1402, 0.299, 0.9724], ["O", "8f", 0.0461, 0.1565, 0.6633], ["O", "8f", 0.0928, 0.3294, 0.8214], ["O", "8f", 0.1703, 0.0734, 0.0753], ["N", "8f", 0.1171, 0.1854, 0.4446], ["N", "8f", 0.1179, 0.3186, 0.4195], ["N", "8f", 0.1348, 0.435, 0.235], ["N", "8f", 0.1496, 0.3008, 0.0684], ["S", "4e", 0, 0.7607, 0.25]], "relaxed_in": "r²SCAN+rVV10", "starting_structure": "a measured one from the Crystallography Open Database"}, "values": {"electron_mass_mₑ": 3.5, "electron_masses_by_direction_mₑ": {"at 9° from [10−1]": 2.2, "along b": 3.7, "at 14° from [101]": 7.7}, "electron_density_of_states_mass_mₑ": 4.2, "effective_density_of_conduction_states_at_300_K_per_cm3": 2.2e+20, "conduction_bottom_at": "Γ", "distance_to_the_next_conduction_band_eV": 0.0, "hole_mass_mₑ": 41, "hole_masses_by_direction_mₑ": {"at 4° from c": 21, "along b": "over 50", "at 4° from the normal to the bc plane": "over 50"}, "hole_density_of_states_mass_mₑ": 23, "effective_density_of_valence_states_at_300_K_per_cm3": 2.8e+21, "valence_top_at": "zone-boundary point k = (0.5, 0.5, −0.5)", "distance_to_the_next_valence_band_eV": 0.0}, "ground_state": {"method": "r²SCAN+rVV10", "program": "dft", "energy_above_hull_meV_per_atom": 171, "magnetic_order": "none"}, "notes_on_the_results": {"notes": ["The valence band comes within 0.02 eV of its top at Γ too.", "Holes, whose edge lies at the zone-boundary point k = (0.5, 0.5, −0.5): 20.6 mₑ at 4° from c, 62 along b and 110 at 4° from the normal to the bc plane, with a harmonic mean of 40.6. Their band comes within 0.02 eV of that edge at Γ, where the gap counts as direct. Their density-of-states mass, with all bands and valleys, is 23.3 mₑ. At the edge's own wavevector, the next band lies 0.02 eV lower. Among the states within 0.1 eV of the edge, that vertical distance falls to zero."], "on_the_method": {"known_error": "We have no test on crystals of molecules or on bands as narrow as its electrons' and holes', whose masses depend strongly on the functional, and whose real carriers often hop as small polarons."}}, "run_times": {"this_property": ["r²SCAN+rVV10 single point with band energies, 6 runs (70 atoms, 16 k-points): from 31 s (bands at 33 k-points) to 3.5 min (bands at 320 k-points) on 16 vCPUs (Intel Xeon), summing to 9.4 min.", "BoltzTraP2, band interpolation and Boltzmann transport (70 atoms, 13 bands, 415 irreducible k-points): 15 s on 4 vCPUs (Intel Xeon).", "Together these used 2.5 vCPU-hours."]}}